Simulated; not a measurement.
{"formula": "BaTb2S4", "space_group": "Pnma", "property": "point defect", "of": {"defect": "Dy on Tb's site", "site": ["Tb", "4c", 0.0781, 0.25, 0.8979]}, "method": {"name": "HSE06 supercell at one k-point, with the atoms held where r²SCAN+rVV10 left them after a search in PBEsol, and corrected for its size, with the 4f electrons of Dy held in the core, as many as Dy³⁺ has", "program": "VASP 6.6.1, with our DFT code for the band gap and the permittivities, and pydefect 0.10.1 for the correction", "known_error": "This sort of defect wasn't checked systematically, but donors' levels deeper than 0.1 eV were 0.3 eV from measured ones on average, and anion vacancies' 0.5 eV; any level at which the 4f shell of Dy gains or loses an electron is missing, and so is any charge that needs one."}, "notes": ["Charges from +2 to −2 were calculated, in a supercell of 84 atoms whose images lie 12.1 Å apart. There, at one mean-value k-point, away from Γ, VASP relaxed 18 defect structures with PBEsol, and then, with r²SCAN+rVV10, the best at each charge that the defect held. A relaxation stops, often at its first step in the second functional, once it is predicted to gain under 4 meV more in the first or 8 meV in the second, and that gain is counted. One that runs out of steps may have up to 50 meV left. The size correction (after Kumagai and Oba) uses a static permittivity of 13.7 to 15.5 by axis. Of two sites it is on the one that is lowest at a charge of 0, by 0.01 eV in PBEsol. Its other charges were started only there, and on another site its levels may differ.", "The 4f electrons of Dy are held in the core, so any band edge, level or trapping that they would bring is left out.", "An electron that might trap itself beside it wasn't sought. Only the nearest neighbours are listed, so longer bonds may be left out.", "The remaining notes are on the crystal's structure and ground state.", "Tb is calculated as trivalent, with its 4f electrons held in the core, so their moment and levels are left out. Its PAW file is pslibrary's, regenerated with an added f projector that was set by agreement with VASP.", "The gap in r²SCAN+rVV10 is usually too narrow, but the 4f levels that are left out, above all Pr's and Tb's, can really lie inside a wide gap, and make the real one narrower still."], "caution": "Some of these results are doubtful; see the notes after them.", "structure": {"cell": {"a": 12.22, "b": 4.044, "c": 14.525}, "sites": [["Ba", "4c", 0.2432, 0.25, 0.1614], ["Tb", "4c", 0.0697, 0.25, 0.392], ["Tb", "4c", 0.0781, 0.25, 0.8979], ["S", "4c", 0.0808, 0.25, 0.5781], ["S", "4c", 0.2916, 0.25, 0.8345], ["S", "4c", 0.3737, 0.25, 0.5229], ["S", "4c", 0.4791, 0.25, 0.2827]], "relaxed_in": "r²SCAN+rVV10", "starting_structure": "a calculated one from the Materials Project"}, "values": {"host_band_gap_eV": 2.58, "stable_charges": [0], "transition_levels": []}, "ground_state": {"method": "r²SCAN+rVV10", "program": "our DFT code", "energy_above_hull_meV_per_atom": 0, "magnetic_order_without_4f_moments": "none"}, "notes_on_the_results": {"notes": ["VASP then ran HSE06 on one of the defect's structures and on the perfect cell, with the atoms held. Those are the states that were stable in r²SCAN or might become so, and the hybrid hasn't tested any other charge. The valence-band top is the perfect cell's highest level, moved by r²SCAN's step from its k-point to the true top, and the gap of 2.6 eV is HSE06's by our DFT code. The 4f electrons of Tb are held in the core, so any band edge, level or trapping that they would bring is left out.", "The defect is neutral at every Fermi level, with no level found in the gap. No positive state was found to be stable in the gap. No negative state was found to be stable in the gap.", "Counting from the valence-band top, the study from r²SCAN+rVV10's energies, in the same gap, has no level in the gap.", "At a charge of 0, it has 6 S at 2.70 to 2.77 Å, where Tb had 6 S at 2.72 to 2.78 Å.", "HSE06 often makes so wide a gap too narrow, by a few tenths of an eV or, in the widest, by over 2 eV, so levels may lie further from one edge or both than is given, and one just inside the true gap may be missed."]}, "run_times": {"this_property": ["Our DFT code, r²SCAN single point (28 atoms, 12 k-points): 29 s on 4 vCPUs (Intel Xeon).", "Our DFT code, r²SCAN single point (28 atoms, 81 k-points): 12 s on 16 vCPUs (Intel Xeon).", "Our DFT code, r²SCAN single point with band energies (28 atoms, 12 k-points, bands at 45 k-points): 22 s on 16 vCPUs (Intel Xeon).", "Our DFT code, r²SCAN single point with band energies, 2 runs (28 atoms, bands at 4 k-points): 35 s (24 k-points) and 40 s (12 k-points) on 4 vCPUs (Intel Xeon).", "Our DFT code, HSE06 single point (28 atoms, 12 k-points): 2.6 min on 32 vCPUs (Intel Xeon).", "Our DFT code, r²SCAN DFPT Γ-point phonons, permittivity and Born charges with their ground state (28 atoms, 24 k-points, 160-point k-mesh for the field's response in a reduced basis): 34 min on 16 vCPUs (Intel Xeon).", "pydefect, finite-size charge corrections, 20 runs: 2 to 4 s each on 4 vCPUs (AMD EPYC), summing to 54 s.", "Its runs, timed or not, include those on the perfect crystal, and the semilocal search for the defect's structures."]}}